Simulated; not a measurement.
{"formula": "Ti2PdN", "space_group": "Cmcm", "property": "relaxed structure and formation energy", "method": {"name": "r²SCAN", "program": "dft", "known_error": "On compounds other than oxides and halides in our tests, it missed measured formation enthalpies by 0.06 eV per atom and volumes by 1.6% on average. Its competing phases and elements may have used any of our builds. Put on one zero, their energies agreed within 0.13 meV per atom in nine of ten, but about one magnetic run in fifty ended in another state."}, "notes": ["A learned potential took the relaxation's first steps, and DFT finished it. No distortion of lower symmetry was looked for, except any that an order of spins or orbitals brings, so the crystal may be unstable against one.", "The hull is built from a list of measured and predicted phases of these elements, in the same method. Most of those were relaxed by a learned potential and then loosely by DFT, which in a few left the potential's cell as it was.", "In our tests the cohesive energies of 22 transition metals missed by 0.4 eV per atom on average, and a compound carries its elements' errors in proportion.", "The states at the Fermi level are averaged over about 0.1 eV.", "A label such as Ti1 counts that element's sites, in the structure's order.", "Our list of phases has no other structure of this formula, so none was compared."], "structure": {"cell": {"a": 2.927, "b": 16.318, "c": 4.237}, "sites": [["Ti", "4c", 0, 0.1098, 0.25], ["Ti", "4c", 0, 0.2866, 0.25], ["Pd", "4c", 0, 0.4509, 0.25], ["N", "4c", 0, 0.699, 0.25]], "relaxed_in": "r²SCAN", "before_relaxation": {"source": "a calculated one from the Alexandria database", "space_group": "Cmcm", "cell": {"a": 2.938, "b": 16.473, "c": 4.267}, "sites": [["Ti", "4c", 0, 0.1104, 0.25], ["Ti", "4c", 0, 0.286, 0.25], ["Pd", "4c", 0, 0.4506, 0.25], ["N", "4c", 0, 0.699, 0.25]]}}, "values": {"formation_energy_eV_per_atom": -1.273, "energy_above_hull_meV_per_atom": 22, "cohesive_energy_eV_per_atom": 5.84, "band_gap_eV": 0.0, "states_at_fermi_level_per_eV_per_atom": 0.48, "unenhanced_sommerfeld_coefficient_mJ_per_K2_per_mol_of_atoms": 1.14, "density_g_per_cm3": 7.09, "volume_Å3_per_atom": 12.65, "magnetic_order": "none", "dimensions_of_bonding": 3, "is_polar": false, "nearest_neighbours_Å": {"Ti–N": 2.05, "Pd–Pd": 2.66}, "neighbours": {"Ti1": "2 N at 2.06 Å (90° apart), 6 Pd (4 at 2.76 and 2 at 2.98 Å) and 7 Ti (1 at 2.88, 2 at 2.93 and 4 at 3.08 Å)", "Ti2": "4 N (2 at 2.05 and 2 at 2.13 Å), 1 Pd at 2.68 Å and 11 Ti at 2.84 to 3.08 Å", "Pd": "4 Pd (2 at 2.66 and 2 at 2.93 Å) and 7 Ti (1 at 2.68, 4 at 2.76 and 2 at 2.98 Å)", "N": "6 Ti (2 at 2.05, 2 at 2.06 and 2 at 2.13 Å) [NTi₆ octahedron, angles 86 to 94°]"}, "lowest_mixture_of_other_formulas": [{"formula": "Ti6N5", "space_group": "C2/m", "share_of_atoms": 0.423, "formation_energy_eV_per_atom": -1.854, "structure_is_from": "Alexandria"}, {"formula": "Ti3PdN", "space_group": "Imma", "share_of_atoms": 0.288, "formation_energy_eV_per_atom": -1.123, "structure_is_from": "Alexandria"}, {"formula": "TiPd2", "space_group": "Immm", "share_of_atoms": 0.288, "formation_energy_eV_per_atom": -0.649, "structure_is_from": "the Materials Project"}], "energy_above_that_mixture_meV_per_atom": 22}, "notes_on_the_results": {"notes": ["Through its 2 N, Ti1 shares an edge with 1 Ti, and corners with 8 Ti (Ti–N–Ti 90 to 179°). Through its 4 N, Ti2 shares edges with 5 Ti, and corners with 10 Ti (Ti–N–Ti 91 to 179°). That count leaves out Pd.", "The formation energy is relative to ω-Ti (lower in r²SCAN than its usual form), fcc Pd (ferromagnetic in r²SCAN, unlike the real metal; the moments lower that metal by about 10 meV per Pd atom) and N₂ molecules.", "The relaxed crystal is itself among the listed phases, one from Alexandria.", "No lower state came from starting with parallel or opposed spins."]}, "run_times": {"relaxation_and_ground_state": ["The learned potential PET-MAD, first guess at the structure, which DFT may not use (8 atoms): 11 s on 4 vCPUs (AMD EPYC).", "r²SCAN single point, 8 runs (8 atoms): from 7 s (336 k-points, light settings) to 23 s (336 k-points, spin-polarised, light settings) on 4 vCPUs (AMD EPYC), summing to 1.9 min.", "r²SCAN single point, 4 runs (16 atoms, spin-polarised, light settings): from 14 s to 22 s (both of those: 192 k-points) on 16 vCPUs (AMD EPYC), summing to 65 s.", "r²SCAN relaxation, 2 runs (8 atoms): 9 s (400 k-points, 6 steps) and 12 s (960 k-points, 4 steps) on 16 vCPUs (AMD EPYC).", "r²SCAN single point with band energies (8 atoms, 450 k-points, bands at 346 k-points): 9 s on 16 vCPUs (AMD EPYC).", "Together these used 34 vCPU-minutes."]}}